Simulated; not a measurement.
{"formula": "CsBa2ReO6", "space_group": "R-3", "property": "Bader charges", "method": {"name": "r²SCAN, with Bader's analysis of the density", "program": "our DFT code", "known_error": "In our tests on over 100 crystals, our DFT code's and VASP's mean charges of an element differed by 0.01 e in the median, and by about 0.3 e at most, in perchlorates, where our DFT code's match a calculation with all the electrons."}, "notes": ["A Bader charge is not an oxidation state: in a salt it's usually smaller, and in an alloy it also counts how the atoms share the space.", "Our own script averages the atoms' charges, and gives any maximum of the density on a bond between two like atoms of a non-metal or metalloid to those atoms.", "The values leave out spin–orbit coupling.", "The remaining notes are on the crystal's structure and ground state.", "The gap in r²SCAN is typically 20 to 30% too narrow, by our tests."], "structure": {"cell": {"a": 6.6, "c": 14.67}, "sites": [["Cs", "3a", 0, 0, 0], ["Ba", "6c", 0, 0, 0.2665], ["Re", "3b", 0, 0, 0.5], ["O", "18f", -0.0006, 0.2311, 0.4249]], "relaxed_in": "r²SCAN", "starting_structure": "a calculated one from the Alexandria database"}, "values": {"mean_charges_e": {"Cs": 0.85, "Ba": 1.62, "Re": 3.12, "O": -1.2}, "mean_basin_volumes_Å3": {"Cs": 31.9, "Ba": 25.8, "Re": 8.6, "O": 15.4}}, "ground_state": {"method": "r²SCAN", "program": "our DFT code", "energy_above_hull_meV_per_atom": 65, "magnetic_order": "none"}, "run_times": {"this_property": ["Our DFT code, r²SCAN single point with Bader charges (10 atoms, 6×6×6 k-mesh): 7 s on 4 vCPUs (AMD EPYC)."]}}